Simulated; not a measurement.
{"formula": "Ca3WO6", "space_group": "P2_1/c", "property": "an error bar on a formation energy", "method": {"name": "BEEF-vdW's ensemble, starting from the crystal as relaxed in r²SCAN", "program": "VASP 6.6.1", "settings": {"compare": "elements"}, "run_in": "BEEF-vdW", "as_run": ["Energies in BEEF-vdW, by VASP. Each spread is one standard deviation over its ensemble of functionals, with the structures and densities held.", "The crystal was relaxed again in BEEF-vdW, without spin, as its ground state had no moments, and its volume grew by 3.7%."], "by_quantity": ["formation energy: BEEF-vdW, with its ensemble's spread"], "in_general": "The crystal, its elements and competing phases are relaxed in BEEF-vdW, which has an ensemble of variants (Wellendorff et al., 2012). All variants are GGAs with the same dispersion, so their spread misses shared errors. Of our 124 nonmagnetic compounds, 65% had a measured enthalpy within one spread. BEEF-vdW's formation enthalpies averaged 0.18 eV per atom too shallow for insulators, 0.12 for carbides, nitrides and borides, and about right for intermetallics. VASP gives the energies, their parts, forces and stresses, and ASE makes the ensemble's members from the parts. Our own scripts step the structures to their minima, take differences between phases, and work out the members' spread and shares."}, "notes": ["Energies in BEEF-vdW, by VASP. Each spread is one standard deviation over its ensemble of functionals, with the structures and densities held.", "It wasn't set against any competing phase."], "structure": {"cell": {"a": 5.527, "b": 5.814, "c": 9.693, "beta": 124.47}, "sites": [["Ca", "2a", 0, 0, 0], ["Ca", "4e", 0.2265, 0.0586, 0.7431], ["W", "2d", 0.5, 0, 0.5], ["O", "4e", 0.1658, 0.1755, 0.4496], ["O", "4e", 0.2609, 0.7251, 0.4279], ["O", "4e", 0.3912, 0.0545, 0.2753]], "relaxed_in": "r²SCAN", "starting_structure": "a measured one from the Crystallography Open Database"}, "values": {"formation_energy_in_BEEF-vdW_in_eV_per_atom": -2.87, "spread_of_the_formation_energy_over_BEEF-vdW's_ensemble_in_eV_per_atom": 0.319}, "notes_on_the_results": {"notes": ["The crystal was relaxed again in BEEF-vdW, without spin, as its ground state had no moments, and its volume grew by 3.7%.", "Formation energy: −2.870 eV per atom, with a spread of 0.319, from fcc Ca (space group Fm-3m), bcc W (space group Im-3m) and O₂ molecules."], "on_the_method": {"uncertainty_of_the_calculation": {"formation energy": "0.32 eV per atom"}}}, "run_times": {"this_calculation": ["VASP, BEEF-vdW single point, 2 runs (20 atoms): 2.3 min (24 k-points, light settings) and 3.0 min (72 k-points) on 32 vCPUs (AMD EPYC).", "The learned potential PET-OMat, finite-difference Hessian to precondition DFT's relaxation (20 atoms): 9 s on 4 vCPUs (Intel Xeon).", "VASP, BEEF-vdW relaxation (20 atoms, 24 k-points, 4 steps): 3.6 min on 32 vCPUs (AMD EPYC).", "VASP, BEEF-vdW single point with its error ensemble (20 atoms, 72 k-points): 3.0 min on 32 vCPUs (AMD EPYC).", "VASP, BEEF-vdW single point with its error ensemble, 3 runs: from 15 s (1 atom, 14×14×14 k-mesh) to 4.4 min (2 atoms, 1 k-point, spin-polarised) on 16 vCPUs (AMD EPYC), summing to 5.0 min.", "Together these used 7.7 vCPU-hours."]}}